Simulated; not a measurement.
{"formula": "Ru2TiSn", "space_group": "Fm-3m", "property": "point defect", "of": {"defect": "Sb on Sn's site"}, "method": {"name": "HSE06 supercell at one k-point, with the atoms held where r²SCAN left them after a search in PBEsol, and corrected for its size", "program": "VASP 6.6.1, with our DFT code for the band gap and the permittivities, our DFT code for the step to the valence-band top, and pydefect 0.10.1 for the correction", "known_error": "Twenty donors' levels were 0.13 eV from measured ones on average, but the eight deeper than 0.1 eV were 0.3 off and the worst 1.2. Any check of this hybrid's levels against measurement, here or in the notes, used r²SCAN's step from the supercell's highest filled level to the valence-band top. None was repeated with the hybrid's own step, which is used here. That step is calculated in our DFT code, and is taken to be the same in VASP."}, "notes": ["Only the nearest neighbours are listed, so longer bonds may be left out.", "The remaining notes are on the crystal's structure and ground state.", "In an intermetallic compound, boride, carbide or silicide of a transition metal, the gap in r²SCAN can be too wide as well as too narrow."], "caution": "Some of these results are doubtful; see the notes after them.", "values": {"host_band_gap_eV": 0.67, "stable_charges": [1, 0], "further_charges_may_be_stable": true, "transition_levels": [{"charges": "+1/0", "above_valence_band_eV": null, "below_conduction_band_eV": null}]}, "structure": {"cell": {"a": 6.252}, "sites": [["Ru", "8c", 0.25, 0.25, 0.25], ["Ti", "4a", 0, 0, 0], ["Sn", "4b", 0.5, 0.5, 0.5]], "relaxed_in": "r²SCAN", "starting_structure": "a calculated one from the Materials Cloud three-dimensional crystals database, as copied in the data set Massive Atomic Diversity"}, "ground_state": {"method": "r²SCAN", "program": "our DFT code", "energy_above_hull_meV_per_atom": 0, "magnetic_order": "none"}, "notes_on_the_results": {"notes": ["Charges from +1 to −1 were calculated, in a supercell of 52 atoms whose images lie 9.9 Å apart. There, at one mean-value k-point, away from Γ, VASP relaxed ten defect structures with PBEsol, and then, with r²SCAN, the best at each charge that the defect held. A relaxation stops, often at its first step in the second functional, once it is predicted to gain under 4 meV more in the first or 8 meV in the second, and that gain is counted. One that runs out of steps may have up to 50 meV left. The size correction (after Kumagai and Oba) uses a static permittivity of 58, from our DFT code's perturbation theory with r²SCAN. That functional gives this crystal a direct gap of only 0.23 eV, so the permittivity is a rough one, from a coarse k-mesh that avoids the points of high symmetry.", "VASP then ran HSE06 on two of the defect's structures and on the perfect cell, with the atoms held. Those are the states that were stable in r²SCAN or might become so, and the hybrid hasn't tested any other charge. The valence-band top is the perfect cell's highest level, moved by HSE06's own step from its k-point to the true top, and the gap of 0.7 eV is HSE06's by our DFT code. These values leave out spin–orbit coupling, which hardly changes the ground state's gap. The step from the perfect cell's highest filled level to the valence-band top is 0.76 eV, by two HSE06 runs in our DFT code on r²SCAN's structures: the perfect supercell at its one k-point, and the crystal's own cell on a k-mesh. Having only one k-point shifts that level, usually downwards through the exact exchange, and counting the step from it cancels that error.", "A carrier is widely spread in the hybrid. In so small a cell its exchange with itself and the size correction then make its level too deep, so that isn't settled.", "As the Fermi level rises through the gap, the defect's charge goes from +1 to 0. (+1/0) isn't settled, and came out 0.59 eV above the valence-band top and 0.08 eV below the conduction-band bottom. No negative state was found to be stable in the gap.", "Counting from the valence-band top, the study from r²SCAN's energies, in the same gap, has (+1/0) shallow, under 0.01 eV from the conduction-band bottom by a hydrogen-like model.", "At a charge of +1, it has 8 Ru at 2.69 Å and 6 Ti at 3.14 Å, where Sn had 8 Ru at 2.71 Å and 6 Ti at 3.13 Å. At a charge of 0, with one unpaired electron and 56% of the atoms' spin on five Ru, it has 8 Ru at 2.69 Å and 6 Ti at 3.14 Å, where Sn had 8 Ru at 2.71 Å and 6 Ti at 3.13 Å.", "At a charge of 0 a carrier has a wide orbital, which in so small a cell gains up to 0.16 eV too much by exchange with itself, so it may be bound that much less.", "At a charge of −1 the extra electrons spread widely from each of the search's usual starting structures that settled in PBEsol, whose conduction band lies too low. So four distorted starting structures were relaxed again at a k-point where that band lies 0.22 eV higher. None gave a settled structure with those electrons localised in the gap. A DX centre isn't ruled out."]}, "run_times": {"this_property": ["Our DFT code, r²SCAN single point (4 atoms, 5×5×5 k-mesh): 4 s on 4 vCPUs (Intel Xeon Platinum 8259CL).", "Our DFT code, HSE06 single point (4 atoms, 6×6×6 k-mesh): 9 s on 16 vCPUs (AMD EPYC).", "Our DFT code, HSE06 single point with band energies (4 atoms, 6×6×6 k-mesh, bands at 2 k-points): 22 s on 16 vCPUs (AMD EPYC).", "Our DFT code, r²SCAN single point with band energies (4 atoms, 7×7×7 k-mesh, bands at 4 k-points): 4 s on 4 vCPUs (AMD EPYC).", "Our DFT code, r²SCAN DFPT permittivity and Born charges with their ground state (4 atoms, 5×5×5 k-mesh): 42 s on 4 vCPUs (AMD EPYC).", "Our DFT code, r²SCAN DFPT Γ-point phonons with their ground state (4 atoms, 5×5×5 k-mesh): 69 s on 4 vCPUs (AMD EPYC).", "pydefect, finite-size charge corrections, 10 runs: 2 to 3 s each on 4 vCPUs (AMD EPYC), summing to 22 s.", "Our DFT code, HSE06 single point of the perfect supercell for the step to the valence-band top (52 atoms, 1 k-point): 34 s on 16 vCPUs (Intel Xeon).", "Our DFT code, HSE06 single point with band edges for the step to the valence-band top (4 atoms, 392 k-points): 24 s on 16 vCPUs (Intel Xeon).", "Its runs, timed or not, include those on the perfect crystal, and the semilocal search for the defect's structures."]}}